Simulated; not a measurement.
{"formula": "Rb2TeS", "space_group": "Pnma", "property": "band gap", "method": {"name": "HSE06, without phonons or spin–orbit coupling, but for the values that name the coupling", "program": "dft", "known_error": "In our tests on 150 semiconductors to which it gave 1 to 4 eV, HSE06 missed the measured gap by 0.3 eV on average, and was up to about 1 eV too narrow in ionic ones."}, "notes": ["HSE06's band edges were sought on its k-mesh, at points where the ground state's bands lie at or near their edges, and where its own levels pointed to a narrower gap. So a place that symmetry doesn't fix is usually taken from those bands, and is only rough.", "The change that spin–orbit coupling makes to the gap is from HSE06 made self-consistent with it.", "In our tests on 16 gaps under 4 eV, HSE06 with the coupling was 0.2 eV narrower than measured on average, and it can be 1 eV narrower in an ionic crystal.", "Coordinates of k are in the reciprocal axes of the conventional cell."], "values": {"band_gap_eV": 2.7, "gap_type": "indirect, but nearly direct", "valence_top_at": "Γ", "conduction_bottom_at": "near k = (0, 0, 0.25)", "least_direct_gap_eV": 2.73, "least_direct_gap_at": "near k = (0, 0, 0.25)", "band_gap_with_spin_orbit_eV": 2.64, "least_direct_gap_with_spin_orbit_eV": 2.67}, "structure": {"cell": {"a": 9.154, "b": 9.547, "c": 6.529}, "sites": [["Rb", "8d", 0.1201, 0.0524, 0.2314], ["Te", "4c", 0.1336, 0.25, 0.7222], ["S", "4c", 0.3595, 0.25, 0.49]], "relaxed_in": "r²SCAN+rVV10", "starting_structure": "a calculated one from the Alexandria database"}, "ground_state": {"method": "r²SCAN+rVV10", "program": "dft", "energy_above_hull_meV_per_atom": 2, "band_gap_eV": 2.13, "band_gap_with_spin_orbit_eV": 2.08, "magnetic_order": "none"}, "notes_on_the_results": {"notes": ["At their nearest, the two edges' k-points lie 0.24 Å⁻¹ apart."]}, "run_times": {"this_property": ["HSE06 single point with band energies (16 atoms, 16 k-points, bands at 4 k-points): 15 s on 32 vCPUs (AMD EPYC).", "HSE06 single point with band energies (16 atoms, 8 k-points, bands at 1 k-point): 14 s on 16 vCPUs (AMD EPYC).", "HSE06+SOC single point with band energies (16 atoms, 8 k-points, bands at 1 k-point): 77 s on 32 vCPUs (Intel Xeon).", "Together these used 53 vCPU-minutes."]}}